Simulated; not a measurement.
{"about": "The threshold displacement energy is the least kinetic energy that one atom of a crystal has to be given for a defect to be left behind. It decides which ions and electrons damage the crystal in plasma etching, ion implantation and electron microscopy, and it depends strongly on the direction of the kick.", "case": "F, bonded to 2 Al, in AlF3 (α-AlF₃ structure), kicked in one direction (random direction 3, along [0.7 0.3 −1 0.95], 28° from pointing at a bonded neighbour)", "series": ["Displacing F, bonded to 2 Al, in AlF3 (α-AlF₃ structure), as the kick's direction (indexed in hexagonal axes) changes", "Displacing an atom X, bonded to 2 A, in crystals AX3 of the α-AlF₃ structure, with the kick's direction fixed (random direction 3, along [0.7 0.3 −1 0.95], 28° from pointing at a bonded neighbour), as the crystal changes"], "method": "Born–Oppenheimer molecular dynamics in r²SCAN, in VASP (plane waves to 450 eV, the PAW files Al_GW, F_GW_new, the Γ point alone, no spin, and Gaussian smearing of 0.1 eV), in a cell of 176 atoms at the lattice constants of r²SCAN. One atom of the relaxed crystal is given the kick, and our own velocity Verlet integrator moves the atoms on VASP's forces. Friction on the half of the atoms that lie farthest from the kick stands in for the rest of the crystal. A trajectory ends once every atom is back on a site of its own element, though not necessarily its first one, or once the damage has stopped changing. What is left is then relaxed, and counts as damage if an atom is still out of place and the cell lies over 0.5 eV above the perfect one. The kick is raised in strides of 20%, or more while no atom gets far, and the first stride that leaves damage is halved. Where an atom first went over 1.8 bonds and came back, at under two thirds of the threshold, the kicks 9.5% on either side are tried too.", "limits": "The nuclei are classical and start at rest, with no thermal or zero-point motion, which would blur the threshold. The electrons stay in their lowest state without spin, so excited states and doping play no part. The cell as a whole is neutral, though a vacancy and an interstitial in it can take opposite charges. Damage counts as lasting if it's still there at the end, however small the barrier to its healing, so much of it may not survive at room temperature. A stronger kick doesn't always leave more damage, and a narrow window of damage can be missed between the kicks that were tried, or below them.", "tests_of_the_method": "The cell's size, the friction and the rules for ending a trajectory were tested without DFT, on 180 thresholds in eight classical models of Si, diamond, SiC, GaN, CdTe, quartz and MgO, against longer runs in cells of about 4,000 atoms with no friction, and with the damage relaxed in both. Of the thresholds for any damage, 60% were the same and 86% within 20%, but 8% differed by over a factor of 1.5, and those for a vacancy and an interstitial did about as well. In the same models a search in steps of 9.5% found a lower window of damage in a tenth of the cases, a median 30% lower. The PAW files' errors at short range are from two free atoms' energy in r²SCAN, in VASP at 400 eV, less that with all electrons, in PySCF. Of 24 relaxed vacancy–interstitial pairs that were drawn at random (in Al2O3, AlN, GaAs, Ge, MgO, Si3N4, SiC, SiGe, SiO2), and run for 0.5 ps at about 250 K, 24 lasted. ", "lab_check": "In crystals of this sort these thresholds haven't been checked against measurements. In oxides, the same method's least thresholds for O came out 60% and 72% under two measured ones.", "crystal_in_r²SCAN": {"name": "AlF3 (α-AlF₃ structure)", "axes_in_which_directions_are_indexed_Å": {"a": [4.844, 0.0, 0.0], "b": [-2.422, 4.195, 0.0], "c": [0.0, 0.0, 12.475]}, "volume_per_atom_Å³": 10.56, "masses_Da": {"Al": 26.98, "F": 19.0}, "shortest_distance_between_the_supercell's_images_Å": 12.9, "the_struck_atom's_bonds_Å": {"Al": [1.8, 1.8]}, "the_struck_atom's_Bader_charge": -0.86, "mean_Bader_charges": {"Al": 2.58, "F": -0.86}}, "direction": {"name": "random direction 3, along [0.7 0.3 −1 0.95], 28° from pointing at a bonded neighbour", "unit_vector": [0.365, 0.389, 0.846], "atoms_near_its_line": [{"element": "Al", "ahead_Å": 1.59, "aside_Å": 0.85}, {"element": "F", "ahead_Å": 1.82, "aside_Å": 1.78}, {"element": "F", "ahead_Å": 2.4, "aside_Å": 0.84}, {"element": "F", "ahead_Å": 3.17, "aside_Å": 1.7}, {"element": "F", "ahead_Å": 4.95, "aside_Å": 0.81}]}, "threshold_displacement_energy_in_r²SCAN": {"for_any_lasting_damage": {"eV": 41.0, "between_eV": [39.1, 42.8]}, "for_a_vacancy_and_an_interstitial": {"eV": 41.0, "between_eV": [39.1, 42.8]}, "about": "Each is the middle of the two kicks that it lies between. The second needs an empty site: one that is left over when as many sites as possible are each given an atom of their own, within 0.8 of their shortest bond, or 0.65 for an atom of another element that has a nearer site. In this open network, an atom with up to four neighbours also fills its first site while it keeps half of them, and has no bond to its own element. And a left-over site with up to four neighbours counts as empty only if the changes in all the atoms' coordination numbers, taken without sign and with 2 more for each bond between anions, add up to more than its own number of neighbours. Otherwise the network is taken to have only switched bonds. The second is usually sought up to three times the first, or 153 eV. The first also counts switched bonds and swapped atoms, if they cost over 0.5 eV. Either counts damage among any of the crystal's elements, and not only the struck one."}, "kicks_tried_in_r²SCAN": [{"kick_eV": 11.9, "outcome": "no damage: the crystal healed", "farthest_move_of_the_struck_atom_Å": 1.22, "most_kinetic_energy_of_another_atom_eV": 3.3, "fs": 86, "steps": 37, "drift_in_energy_as_percent_of_the_kick": 0.8}, {"kick_eV": 14.3, "outcome": "no damage: the crystal healed", "farthest_move_of_the_struck_atom_Å": 1.37, "most_kinetic_energy_of_another_atom_eV": 4.0, "fs": 100, "steps": 43, "drift_in_energy_as_percent_of_the_kick": 0.6}, {"kick_eV": 17.2, "outcome": "no damage: the crystal healed", "farthest_move_of_the_struck_atom_Å": 1.56, "most_kinetic_energy_of_another_atom_eV": 4.7, "fs": 113, "steps": 49, "drift_in_energy_as_percent_of_the_kick": 0.0}, {"kick_eV": 20.6, "outcome": "no damage: the crystal healed", "farthest_move_of_the_struck_atom_Å": 1.83, "most_kinetic_energy_of_another_atom_eV": 5.7, "fs": 126, "steps": 56, "drift_in_energy_as_percent_of_the_kick": 0.0}, {"kick_eV": 24.8, "outcome": "no damage: the crystal healed", "farthest_move_of_the_struck_atom_Å": 2.2, "most_kinetic_energy_of_another_atom_eV": 6.6, "fs": 138, "steps": 63, "drift_in_energy_as_percent_of_the_kick": 0.3}, {"kick_eV": 29.7, "outcome": "no damage: the crystal healed", "farthest_move_of_the_struck_atom_Å": 2.63, "most_kinetic_energy_of_another_atom_eV": 7.8, "fs": 204, "steps": 83, "drift_in_energy_as_percent_of_the_kick": 0.1}, {"kick_eV": 35.7, "outcome": "no damage: the crystal healed as it was relaxed, after 2 F atoms had changed places", "farthest_move_of_the_struck_atom_Å": 4.01, "most_kinetic_energy_of_another_atom_eV": 9.0, "fs": 325, "steps": 114, "drift_in_energy_as_percent_of_the_kick": -0.2}, {"kick_eV": 39.1, "outcome": "no damage: the crystal healed as it was relaxed, after 2 F atoms had changed places", "farthest_move_of_the_struck_atom_Å": 4.24, "most_kinetic_energy_of_another_atom_eV": 9.7, "fs": 319, "steps": 116, "drift_in_energy_as_percent_of_the_kick": 0.0}, {"kick_eV": 42.8, "outcome": "damage (empty sites: 1 F; atoms between sites or sharing one: 2 F)", "farthest_move_of_the_struck_atom_Å": 4.41, "most_kinetic_energy_of_another_atom_eV": 10.5, "stored_energy_eV": 5.55, "fs": 313, "steps": 118, "drift_in_energy_as_percent_of_the_kick": -0.1}], "course_of_the_weakest_damaging_kick_in_r²SCAN": {"kick_eV": 42.8, "columns": ["fs", "the struck atom's distance from its site, Å", "its kinetic energy, eV", "the cell's potential energy, eV"], "rows": [[2.7, 0.55, 38.2, 4.48], [4.35, 0.86, 28.42, 13.12], [6.13, 1.12, 19.77, 16.42], [9.05, 1.44, 12.46, 15.77], [13.76, 1.71, 7.4, 18.07], [20.8, 2.0, 6.73, 17.4], [30.38, 2.47, 4.9, 22.63], [45.27, 3.19, 1.86, 24.6], [67.17, 3.55, 0.09, 27.78], [103.35, 3.81, 0.56, 23.37], [150.91, 3.65, 0.08, 21.71], [227.29, 4.18, 0.26, 18.0]], "highest_potential_energy": {"eV": 27.78, "as_percent_of_the_kick": 65, "fs": 67.2, "the_struck_atom's_distance_from_its_site_Å": 3.55}, "most_kinetic_energy_of_another_atom": {"element": "F", "eV": 10.48, "fs": 12.7}, "closest_approaches_Å": {"Al–Al": 2.81, "Al–F": 1.15, "F–F": 1.32}, "error_of_the_PAW_files_for_two_free_atoms_that_close_as_percent_of_the_kick": {"Al–F": -1.0, "F–F": 0.1}}, "what_it_leaves_in_r²SCAN": {"kick_eV": 42.8, "the_struck_atom_ends": "between sites, 4.0 Å from its start", "empty_sites": [{"element": "F", "from_the_struck_atom's_site_Å": 0.0}], "atoms_out_of_place": 2, "those_atoms": [{"atom": "the struck F (number 2)", "moved_Å": 4.01, "nearest_site": "F", "from_that_site_Å": 0.84, "from_the_nearest_empty_site_or_its_periodic_image_Å": 4.01, "neighbours_Å": [["Al", 1.74], ["Al", 1.82]]}, {"atom": "another F (number 103)", "moved_Å": 1.39, "nearest_site": "F", "from_that_site_Å": 1.39, "from_the_nearest_empty_site_or_its_periodic_image_Å": 5.4, "neighbours_Å": [["Al", 1.78]]}], "atoms_that_took_a_like_atom's_site": 0, "stored_energy_eV": 5.55, "stored_as_percent_of_the_kick": 13}, "energies_by_method": {"about": "Single points in VASP, without spin, on the r²SCAN structures from the kick of 42.8 eV, each less the perfect cell's energy in the same method. They show how far the methods agree on the energies behind the threshold, and aren't thresholds themselves.", "potential_energy_of_its_highest_frame": {"r²SCAN": {"eV": 27.78}, "PBEsol": {"eV": 26.22, "percent_over_r²SCAN": -5.6}, "RPBE": {"eV": 27.0, "percent_over_r²SCAN": -2.8}, "HSE06": {"eV": 27.99, "percent_over_r²SCAN": 0.8}, "with_other_settings": {"r²SCAN on four k-points": {"eV": 27.78, "percent_over_r²SCAN": 0.0}}, "the_methods_agree_on_its_sign": true}, "energy_stored_in_the_relaxed_damage": {"r²SCAN": {"eV": 5.55}, "PBEsol": {"eV": 5.35, "percent_over_r²SCAN": -3.6}, "RPBE": {"eV": 5.68, "percent_over_r²SCAN": 2.5}, "HSE06": {"eV": 5.56, "percent_over_r²SCAN": 0.2}, "with_other_settings": {"r²SCAN on four k-points": {"eV": 5.55, "percent_over_r²SCAN": 0.0}}, "the_methods_agree_on_its_sign": true}, "spin": "In r²SCAN, a start from parallel moments on the atoms around the damage finds no lower state with spin."}, "projectiles_from_r²SCAN's_threshold_for_any_damage": {"about": "The least energy with which each could hand a free atom of this element 41.0 eV, in one head-on collision. These aren't a real ion's thresholds: it loses energy on its way in and pushes on several atoms at once, but in a compound can hand on more by way of another element's atom.", "ions_eV": {"H": 214.0, "He": 71.3, "B": 44.3, "F": 41.0, "Ar": 46.9, "As": 63.5, "Xe": 92.8}, "electron_keV": 279.0}, "repeats": [{"method": "RPBE in place of r²SCAN, at its own lattice constants", "about": "Its search began at the main one's two deciding kicks, and has the same steps of 9.5%, so a smaller change may not show. Even two runs of one kick with the same settings can end differently, as tiny differences grow, so a change needn't come from what was altered.", "threshold_for_any_lasting_damage_eV": 41.0, "percent_over_the_main_one": 0, "kicks_that_left_no_damage_eV": [39.1], "kicks_that_left_damage_eV": [42.8]}], "structures": {"about": "Lengths are in Å, positions are Cartesian, and atoms are counted from 0.", "primitive_cell": {"symbols": ["Al", "Al", "F", "F", "F", "F", "F", "F"], "cell": [[2.422, 1.3984, 4.1584], [-2.422, 1.3984, 4.1584], [0.0, -2.7967, 4.1584]], "positions": [[0.0, 0.0, 6.2376], [0.0, 0.0, 0.0], [-0.4481, -1.3984, 5.198], [1.435, 0.3111, 5.198], [-0.987, 1.0872, 5.198], [0.4481, 1.3984, 7.2772], [-1.435, -0.3111, 7.2772], [0.987, -1.0872, 7.2772]]}, "struck_atom_of_the_primitive_cell": 2, "supercell_in_primitive_vectors": [[0, 3, -2], [-2, 0, 3], [2, 1, 0]], "struck_atom_of_the_supercell": {"number": 2, "starts_at": [-5.292, -4.195, 9.356]}, "supercell_after_the_kick_of_42.8_eV": {"symbols": ["Al", "Al", "F", "F", "F", "F", "F", "F", "Al", "Al", "F", "F", "F", "F", "F", "F", "Al", "Al", "F", "F", "F", "F", "F", "F", "Al", "Al", "F", "F", "F", "F", "F", "F", "Al", "Al", "F", "F", "F", "F", "F", "F", "Al", "Al", "F", "F", "F", "F", "F", "F", "Al", "Al", "F", "F", "F", "F", "F", "F", "Al", "Al", "F", "F", "F", "F", "F", "F", "Al", "Al", "F", "F", "F", "F", "F", "F", "Al", "Al", "F", "F", "F", "F", "F", "F", "Al", "Al", "F", "F", "F", "F", "F", "F", "Al", "Al", "F", "F", "F", "F", "F", "F", "Al", "Al", "F", "F", "F", "F", "F", "F", "Al", "Al", "F", "F", "F", "F", "F", "F", "Al", "Al", "F", "F", "F", "F", "F", "F", "Al", "Al", "F", "F", "F", "F", "F", "F", "Al", "Al", "F", "F", "F", "F", "F", "F", "Al", "Al", "F", "F", "F", "F", "F", "F", "Al", "Al", "F", "F", "F", "F", "F", "F", "Al", "Al", "F", "F", "F", "F", "F", "F", "Al", "Al", "F", "F", "F", "F", "F", "F", "Al", "Al", "F", "F", "F", "F", "F", "F"], "cell": [[-7.2661, 9.7886, 4.1584], [-4.8441, -11.1869, 4.1584], [2.422, 4.1951, 12.4751]], "positions": [[-4.77, -2.56, 10.57], [-4.84, -2.8, 4.17], [-6.0, -7.35, 11.73], [-3.48, -2.51, 9.35], [-5.8, -1.8, 9.36], [-4.25, -1.25, 11.52], [-6.21, -3.04, 11.43], [-3.87, -3.86, 11.38], [-4.82, -5.58, 14.59], [-4.79, -5.87, 8.22], [-5.11, -7.11, 13.8], [-3.4, -5.25, 13.51], [-5.82, -4.62, 13.44], [-4.39, -4.15, 15.56], [-6.27, -5.85, 15.63], [-3.81, -6.61, 15.67], [-7.24, -1.39, 14.56], [-7.28, -1.41, 8.33], [-7.61, -2.81, 13.52], [-5.78, -1.05, 13.53], [-8.22, -0.31, 13.51], [-6.77, 0.0, 15.6], [-8.68, -1.7, 15.57], [-6.25, -2.45, 15.62], [-9.64, 2.8, 14.59], [-9.69, 2.79, 8.3], [-10.12, 1.43, 13.51], [-8.26, 3.14, 13.51], [-10.76, 3.89, 13.58], [-9.21, 4.24, 15.57], [-10.94, 2.48, 15.72], [-8.61, 1.71, 15.57], [-9.65, -0.05, 18.72], [-9.67, 0.0, 12.49], [-10.1, -1.45, 17.7], [-8.21, 0.28, 17.67], [-10.63, 0.97, 17.64], [-9.23, 1.39, 19.71], [-11.11, -0.33, 19.74], [-8.68, -1.08, 19.79], [-0.04, 0.05, 6.21], [0.03, -0.05, -0.02], [-0.43, -1.41, 5.21], [1.45, 0.34, 5.23], [-0.96, 1.04, 5.03], [0.33, 1.51, 7.2], [-1.44, -0.35, 7.25], [0.98, -1.0, 7.29], [-2.43, 1.43, 10.37], [-2.46, 1.4, 4.1], [-2.91, -0.01, 9.38], [-1.02, 1.72, 9.31], [-3.44, 2.49, 9.35], [-1.97, 2.83, 11.41], [-3.85, 1.17, 11.48], [-1.44, 0.33, 11.41], [-2.42, -1.38, 14.57], [-2.44, -1.38, 8.3], [-2.9, -2.76, 13.48], [-1.01, -1.08, 13.49], [-3.4, -0.22, 13.59], [-1.94, -0.01, 15.63], [-3.84, -1.69, 15.61], [-1.44, -2.5, 15.58], [-2.39, -4.3, 18.64], [-2.41, -4.18, 12.48], [-2.84, -5.67, 17.66], [-0.97, -3.96, 17.6], [-3.36, -3.14, 17.64], [-1.85, -2.91, 19.65], [-3.82, -4.55, 19.65], [-1.4, -5.32, 19.73], [-4.85, 5.59, 10.37], [-4.81, 5.54, 4.2], [-5.33, 4.19, 9.38], [-3.4, 5.89, 9.34], [-5.84, 6.67, 9.33], [-4.42, 7.01, 11.39], [-6.28, 5.3, 11.44], [-3.86, 4.51, 11.42], [-4.83, 2.84, 14.59], [-4.87, 2.81, 8.31], [-5.34, 1.47, 13.56], [-3.41, 3.12, 13.52], [-5.84, 3.92, 13.55], [-4.37, 4.23, 15.6], [-6.24, 2.51, 15.65], [-3.85, 1.71, 15.6], [-4.83, -0.01, 18.75], [-4.82, 0.12, 12.55], [-5.22, -1.43, 17.75], [-3.4, 0.3, 17.71], [-5.8, 1.07, 17.7], [-4.38, 1.38, 19.79], [-6.25, -0.34, 19.78], [-3.8, -1.04, 19.89], [-4.86, -3.12, 22.91], [-4.82, -2.8, 16.65], [-5.41, -4.05, 21.39], [-3.38, -2.58, 21.79], [-5.84, -1.81, 21.83], [-4.51, -1.19, 23.68], [-6.36, -3.05, 23.92], [-4.73, -4.83, 23.39], [-7.27, 7.0, 14.54], [-7.28, 7.0, 8.32], [-7.74, 5.61, 13.51], [-5.86, 7.3, 13.48], [-8.3, 8.08, 13.52], [-6.83, 8.4, 15.57], [-8.72, 6.7, 15.59], [-6.29, 5.91, 15.58], [-7.26, 4.19, 18.71], [-7.25, 4.22, 12.48], [-7.7, 2.78, 17.68], [-5.84, 4.5, 17.65], [-8.25, 5.3, 17.68], [-6.78, 5.6, 19.73], [-8.68, 3.87, 19.74], [-6.28, 3.11, 19.76], [-7.27, 1.39, 22.89], [-7.22, 1.39, 16.65], [-7.67, -0.03, 21.87], [-5.81, 1.7, 21.86], [-8.22, 2.45, 21.8], [-6.82, 2.82, 23.9], [-8.74, 1.11, 23.89], [-6.32, 0.4, 24.0], [0.0, 2.78, 14.54], [0.03, 2.84, 8.37], [-0.46, 1.39, 13.51], [1.45, 3.05, 13.5], [-0.99, 3.86, 13.49], [0.43, 4.18, 15.55], [-1.43, 2.46, 15.6], [0.96, 1.7, 15.6], [-0.01, -0.02, 18.73], [-0.01, 0.01, 12.46], [-0.48, -1.43, 17.71], [1.41, 0.31, 17.69], [-1.02, 1.06, 17.73], [0.4, 1.37, 19.79], [-1.45, -0.38, 19.87], [0.98, -1.1, 19.76], [-2.43, 6.97, 14.53], [-2.42, 6.96, 8.28], [-2.92, 5.59, 13.48], [-0.98, 7.29, 13.5], [-3.41, 8.05, 13.46], [-2.02, 8.39, 15.53], [-3.88, 6.69, 15.58], [-1.47, 5.8, 15.47], [-2.44, 4.21, 18.7], [-2.42, 4.21, 12.46], [-2.87, 2.79, 17.67], [-1.03, 4.54, 17.64], [-3.44, 5.29, 17.67], [-2.14, 5.57, 19.79], [-3.87, 3.82, 19.74], [-1.45, 3.12, 19.75], [-4.87, 8.4, 18.72], [-4.85, 8.39, 12.44], [-5.33, 6.99, 17.68], [-3.44, 8.67, 17.68], [-5.86, 9.47, 17.67], [-4.42, 9.8, 19.74], [-6.31, 8.11, 19.76], [-3.92, 7.32, 19.79], [-4.84, 5.61, 22.89], [-4.86, 5.62, 16.63], [-5.24, 4.17, 21.87], [-3.42, 5.93, 21.88], [-5.84, 6.67, 21.84], [-4.4, 7.0, 23.94], [-6.27, 5.29, 23.92], [-3.82, 4.52, 23.94]]}}, "run_times": ["r²SCAN relaxation of the crystal's own cell in VASP (8 atoms): 369 s on 16 vCPUs (Intel Xeon).", "r²SCAN relaxation in VASP (176 atoms): 437 s on 32 vCPUs (Intel Xeon).", "a leg of a r²SCAN trajectory in VASP, 18 runs (176 atoms): 506 to 3,745 s each on 32 vCPUs (AMD EPYC, Intel Xeon).", "r²SCAN relaxation after a trajectory, in VASP, 3 runs (176 atoms): 1,227 to 2,693 s each on 32 vCPUs (Intel Xeon).", "single points in VASP (r²SCAN, PBEsol, RPBE), 3 runs (176 atoms): 259 to 1,394 s each on 32 vCPUs (AMD EPYC, Intel Xeon).", "single point in VASP (r²SCAN), 4 runs (176 atoms): 228 to 749 s each on 32 vCPUs (AMD EPYC, Intel Xeon).", "single points in VASP (r²SCAN, HSE06), 3 runs (176 atoms): 1,514 to 1,616 s each on 32 vCPUs (AMD EPYC, Intel Xeon).", "r²SCAN single point in VASP, with Bader's charges by critic2 (176 atoms): 209 s on 32 vCPUs (AMD EPYC).", "RPBE relaxation of the crystal's own cell in VASP (8 atoms): 379 s on 16 vCPUs (AMD EPYC).", "RPBE relaxation in VASP (176 atoms): 288 s on 32 vCPUs (Intel Xeon).", "a leg of a RPBE trajectory in VASP, 5 runs (176 atoms): 1,477 to 3,654 s each on 32 vCPUs (AMD EPYC).", "RPBE relaxation after a trajectory, in VASP, 2 runs (176 atoms): 432 to 1,544 s each on 32 vCPUs (Intel Xeon)."]}